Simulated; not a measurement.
{"formula": "Fr2CuCrSe4", "space_group": "Fddd", "property": "electric field gradients and quadrupole couplings", "method": {"name": "r²SCAN+rVV10", "program": "dft", "known_error": "In our tests on 74 crystals, none a known magnet or with a U, 83 quadrupole couplings lay typically 10% from the measured ones, but small ones can be far off, and in four salts with nearly degenerate d orbitals Fe's Mössbauer splittings were mostly 1.6 to 3 times too large."}, "notes": ["The gradients are for atoms at rest. Vzz is the tensor's principal value of largest size. A coupling is the size of eQVzz/h, for the isotope's tabulated quadrupole moment Q (Stone, IAEA, INDC(NDS)-0833, 2021).", "We haven't compared a gradient at Fr with measurement, so the known error doesn't cover it.", "The gradients are those of the magnetic state, whose order, uneven filling of the orbitals or slight distortion can give a site a gradient or an asymmetry that the structure's symmetry forbids. Where it makes a site's atoms differ, the largest is given. An NQR line leaves out the hyperfine field of that order, which would split it.", "The values leave out spin–orbit coupling.", "The remaining notes are on the crystal's structure and ground state.", "Nearly all the compounds of Fr from which the hull is built are copies of like elements' compounds, so a missing competing phase is likelier than usual.", "Without a U, r²SCAN+rVV10 can turn an insulating sulfide or selenide with moments into a metal, as r²SCAN did GaV₄S₈ in our tests, though most such metals had no gap in HSE06 either.", "r²SCAN+rVV10 can give a metal moments that are too large, or that the real one lacks, and can choose the wrong order."], "caution": "Some of these results are doubtful; see the notes after them.", "values": {"sites": {"Fr": {"Vzz_1e21_V_per_m2": 10.7, "asymmetry": 0.93}, "Cu": {"Vzz_1e21_V_per_m2": -2.03, "asymmetry": 0.21, "Vzz_axis": "along a", "isotope": "63Cu", "quadrupole_coupling_size_MHz": 10.8, "highest_NQR_line_MHz": 5.45}, "Cr": {"Vzz_1e21_V_per_m2": -0.61, "asymmetry": 0.46, "isotope": "53Cr", "quadrupole_coupling_size_MHz": 2.21, "highest_NQR_line_MHz": 1.14}, "Se": {"Vzz_1e21_V_per_m2": -10.6, "asymmetry": 0.31}}}, "structure": {"origin_choice": 2, "cell": {"a": 5.709, "b": 14.488, "c": 24.935}, "sites": [["Fr", "16g", 0.125, 0.125, 0.3025], ["Cu", "8a", 0.125, 0.125, 0.125], ["Cr", "8b", 0.125, 0.125, 0.625], ["Se", "32h", 0.1099, 0.2839, 0.8229]], "relaxed_in": "r²SCAN+rVV10", "starting_structure": "a guess, made by putting other elements into another crystal's structure, with its cell estimated from like compounds, by learned potentials and a fit to DFT's volumes"}, "ground_state": {"method": "r²SCAN+rVV10", "program": "dft", "energy_above_hull_meV_per_atom": 40, "magnetic_order": "ferromagnetic"}, "notes_on_the_results": {"notes": ["By Löwdin's projections, Cu's d orbitals hold 9.68 electrons, and dxy + dx²−y² − (dxz + dyz)/2 − dz² is −0.01, with z along the axis of Vzz. These counts move charge from anions to cations, so they compare only between sites with like neighbours, and to about 0.03 electron. A positive imbalance makes Vzz more positive, but uneven p orbitals, which aren't counted, often outweigh it.", "At Fr, Cr and Se, a coarser mesh of k-points may change the gradient by up to a quarter, or by 0.04 × 10²¹ V/m² where it is small.", "Where the asymmetry is near 1, Vzz's sign and axis say little."]}, "run_times": {"this_property": ["r²SCAN+rVV10 single point with electric field gradients, 2 runs (16 atoms, spin-polarised): 2.5 min (225 k-points) and 7.0 min (540 k-points) on 16 vCPUs (Intel Xeon).", "r²SCAN+rVV10 single point (16 atoms, 240 k-points, spin-polarised): 3.1 min on 16 vCPUs (Intel Xeon).", "Together these used 3.4 vCPU-hours."]}}